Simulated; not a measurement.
{"formula": "Y3Al2Sn2", "space_group": "Immm", "property": "relaxed structure and formation energy", "method": {"name": "r²SCAN", "program": "dft", "known_error": "On alloys and other crystals with few anions or none in our tests, it missed measured formation enthalpies by 0.05 eV per atom and volumes by 1.5% on average. Its competing phases and elements may have used any of our builds. Put on one zero, their energies agreed within 0.13 meV per atom in nine of ten, but about one magnetic run in fifty ended in another state."}, "notes": ["A learned potential took the relaxation's first steps, and DFT finished it. No distortion of lower symmetry was looked for, except any that an order of spins or orbitals brings, so the crystal may be unstable against one.", "The values with spin–orbit coupling rest on a further run, with no atom moved. All the others leave it out.", "The hull is built from a list of measured and predicted phases of these elements, in the same method. Most of those were relaxed by a learned potential and then loosely by DFT, which in a few left the potential's cell as it was.", "In our tests the cohesive energies of 22 transition metals missed by 0.4 eV per atom on average, and a compound carries its elements' errors in proportion.", "The states at the Fermi level are averaged over about 0.1 eV.", "A label such as Y1 counts that element's sites, in the structure's order.", "The formation energy is relative to hcp Y (ferromagnetic in r²SCAN, unlike the real metal; the moments lower that metal by about 40 meV per Y atom), fcc Al and grey Sn.", "Our list of phases has no other structure of this formula, so none was compared.", "r²SCAN puts grey tin, the reference for Sn, about 0.1 eV per atom too far below white tin, the metal (against the real difference in Mehl et al., arXiv:2010.07168). So a metal's formation energy can be about 0.1 eV too high for each Sn atom, as our fit to measured intermetallics also finds, with a wide scatter. That changes its energy above the hull only where elemental Sn is a competing phase."], "structure": {"cell": {"a": 4.25, "b": 4.374, "c": 19.123}, "sites": [["Y", "2a", 0, 0, 0], ["Y", "4j", 0.5, 0, 0.1848], ["Al", "4i", 0, 0, 0.4355], ["Sn", "4j", 0.5, 0, 0.3501]], "relaxed_in": "r²SCAN", "before_relaxation": {"source": "a calculated one from the Alexandria database", "space_group": "Immm", "cell": {"a": 4.266, "b": 4.374, "c": 19.15}, "sites": [["Y", "2a", 0, 0, 0], ["Y", "4j", 0.5, 0, 0.1846], ["Al", "4i", 0, 0, 0.4354], ["Sn", "4j", 0.5, 0, 0.3493]]}}, "values": {"formation_energy_eV_per_atom": -0.679, "energy_above_hull_meV_per_atom": 58, "cohesive_energy_eV_per_atom": 4.4, "band_gap_eV": 0.0, "states_at_fermi_level_per_eV_per_atom": 0.59, "unenhanced_sommerfeld_coefficient_mJ_per_K2_per_mol_of_atoms": 1.4, "density_g_per_cm3": 5.21, "volume_Å3_per_atom": 25.39, "magnetic_order": "none", "formation_energy_with_spin_orbit_eV_per_atom": -0.68, "band_gap_with_spin_orbit_eV": 0.0, "states_at_fermi_level_with_spin_orbit_per_eV_per_atom": 0.59, "dimensions_of_bonding": 3, "is_polar": false, "nearest_neighbours_Å": {"Al–Al": 2.47, "Al–Sn": 2.68, "Y–Sn": 3.12, "Y–Al": 3.17}, "neighbours": {"Y1": "8 Al at 3.29 Å and 4 Sn at 3.61 Å", "Y2": "5 Sn (4 at 3.12 and 1 at 3.16 Å), 2 Al at 3.17 Å and 4 Y at 3.94 Å", "Al": "1 Al at 2.47 Å, 2 Sn at 2.68 Å and 6 Y (2 at 3.17 and 4 at 3.29 Å)", "Sn": "2 Al at 2.68 Å (105° apart) and 7 Y (4 at 3.12, 1 at 3.16 and 2 at 3.61 Å)"}, "lowest_mixture_of_other_formulas": [{"formula": "YSn", "space_group": "Cmcm", "share_of_atoms": 0.571, "formation_energy_eV_per_atom": -0.853, "structure_is_by_analogy": true}, {"formula": "YAl2", "space_group": "Fd-3m", "share_of_atoms": 0.429, "formation_energy_eV_per_atom": -0.581, "structure_is_from": "the Materials Project"}], "energy_above_that_mixture_meV_per_atom": 58}, "notes_on_the_results": {"notes": ["Weak moments appear on a coarse mesh of k-points, but not on the finest."]}, "run_times": {"relaxation_and_ground_state": ["The learned potential PET-MAD, first guess at the structure, which DFT may not use (7 atoms): 17 s on 4 vCPUs (AMD EPYC).", "r²SCAN single point, 7 runs (7 atoms): from 7 s (200 k-points, light settings) to 43 s (200 k-points, spin-polarised, light settings) on 4 vCPUs (AMD EPYC), summing to 2.1 min.", "r²SCAN single point, 6 runs (spin-polarised): from 10 s (14 atoms, 100 k-points, light settings) to 21 s (7 atoms, 512 k-points) on 16 vCPUs (AMD EPYC), summing to 92 s.", "r²SCAN relaxation (7 atoms, 243 k-points, spin-polarised, 6 steps): 19 s on 16 vCPUs (AMD EPYC).", "r²SCAN single point with band energies (7 atoms, 243 k-points, bands at 239 k-points): 10 s on 16 vCPUs (AMD EPYC).", "r²SCAN single point with density of states (7 atoms, 147 k-points, 1,176-point k-mesh for the density of states): 8 s on 16 vCPUs (AMD EPYC).", "r²SCAN+SOC single point with density of states (7 atoms, 147 k-points, 1,176-point k-mesh for the density of states): 22 s on 16 vCPUs (AMD EPYC).", "Together these used 50 vCPU-minutes."]}}